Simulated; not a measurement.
{"layers_of": "B", "formula": "B", "series": "Only the coverage changes.", "face": "Rh(211)", "about": "Part of a network of reactions for the thermal atomic layer deposition of Rh on itself. The slab was cut from the crystal at rev-vdW-DF2's lattice (a = 3.811 Å), and is 8.4 Å thick, with its lowest 50% of atoms held. It has (111) terraces three atoms wide, between (100) steps. In rev-vdW-DF2's tests of this slab with Cl, CO and an adatom, a finer k-mesh than the energies' moved an energy of adsorption by up to 0.02 eV (1.3%), a wider cell (where the site was the same) by 0.006 eV (0.4%), and more held layers by 0.03 eV (1.7%), where the percentages are of those energies' mean size. The clean slab has no moment in rev-vdW-DF2, but r²SCAN+rVV10 has a magnetic state that is 2 meV an atom lower, which isn't used.", "method": "Plane-wave PAW DFT in our DFT code. rev-vdW-DF2 made the structures and vibrations, from starts that learned potentials proposed, and r²SCAN+rVV10, optB88-vdW and RPBE are single points on those structures. optB88-vdW is close kin to rev-vdW-DF2, so their agreement shows little. RPBE has no dispersion, so it binds large fragments too weakly, to the slab and to each other. A star marks what is adsorbed. Energies are electronic, with no zero-point energy unless they say so. PET-MAD ran with D3 dispersion. The slab is Rh72, with its lowest 36 atoms held, in a cell of 1.07 nm² by 25 Å, with a dipole correction. Its k-mesh is 2×2 shifted for structures and 3×3 for energies, which are extrapolated from a Gaussian smearing of 0.2 eV. Each energy had a search for lower electronic states. rev-vdW-DF2's also tested for a magnet, and the other methods have spin only where it found one. Each layer is the lowest that was found with every copy whole and touching the slab, and with no atom of the slab over about 1.8 Å from its site. It has to repeat with the cell, so an order that doesn't fit is missed. Copies may not come within bonding distance, of about 1.25 single bonds, except by metal, Si or B atoms, or as bare P. Nothing here tests a layer against breaking up, or against a compound of the film.", "known_errors": ["Against 9 binding energies of H, O and small molecules on Ru, Rh and Ir, derived from measurements, the mean absolute error was 0.33 eV (29% of the mean size) in rev-vdW-DF2, 0.49 (43%) in r²SCAN+rVV10, 0.33 (29%) in optB88-vdW and 0.29 (25%) in RPBE. In rev-vdW-DF2, all of them were too strong. RPBE's error is mostly that of NH₃ and two alkanes, which it binds too weakly or not at all. In rev-vdW-DF2, 7 differences between them of over 0.2 eV (0.61 on average) were 25% off, and 100% had the right sign. So rev-vdW-DF2 missed our pass mark (0.2 eV and 25%, with differences under 50% off and 85% right in sign). Trends between faces are barely tested. No measured case had a halogen, a precursor or a large ligand, or was on Mo or a compound.", "Against the 7 densest layers seen in vacuum on Ru and Rh, the mean absolute error was 0.10 of a layer (17% of the mean size) in rev-vdW-DF2, 0.14 (23%) in r²SCAN+rVV10, 0.10 (17%) in optB88-vdW and 0.08 (14%) in RPBE. Ours end where one more molecule binds by under 30 kT, partly at assumed temperatures, and Cl's and Br's were 56% and 31% too dense in rev-vdW-DF2, though slow sticking may limit the measured ones. Against 2 measured falls of binding with coverage on Ru, the mean absolute error was 0.18 eV (41% of the mean size) in rev-vdW-DF2, 0.15 (34%) in r²SCAN+rVV10, 0.18 (40%) in optB88-vdW and 0.07 (16%) in RPBE. So rev-vdW-DF2 met our pass mark (20% in the layers, and 0.2 eV and 50% in the falls). No measured case was of a large ligand, or on Mo or a compound.", "For 42 random fragments and faces, a search twice as long from another seed differed by 0.010 eV a copy on average over 216 counts (4% of their mean change with coverage), and 0.24 at worst, where no atom of the slab had moved by over 0.8 Å. Where one had, it was 0.037 eV a copy on average over 69 counts (11% of their mean change with coverage), and 0.23 at worst.", "In 54 random cases with no spin in the narrower cells, VASP's r²SCAN+rVV10 gave the changes in a copy's mean energy with coverage within 0.011 eV of this program's on average (2.4% of their mean size), and 0.05 eV at worst."], "search": "At each count the learned potential PET-MAD began 64 to 128 relaxations, of ordered and random arrangements and of changes to the lowest. Another learned potential also ranked the lowest, with short anneals. DFT relaxed up to 4 of each count, and a lower one may exist.", "reaction": "BH3(g) → B* + 1.5 H2(g)", "how_to_read": "A further copy's energy is the mean for those added since the row before. Structures have z from the clean slab's highest atom. Only the last listed copy vibrates, with everything else still, and it needn't be a typical one.", "clean_face_in_rev-vdW-DF2": {"sides_Å": [[10.44, 0.0], [-2.09, 10.23]], "repeats_of_its_smallest_cell": 6, "work_function_eV": 5.15, "highest_atoms_Å": "Rh 5.91 0.85 -2.24; Rh 5.91 9.37 -2.24; Rh 3.82 2.55 -2.24; Rh 8.00 7.67 -2.24; Rh -0.35 5.96 -2.24; Rh 1.74 4.26 -2.24; Rh 0.00 8.52 -1.37; Rh 2.08 6.82 -1.37; Rh 0.00 0.00 -1.37; Rh 4.17 5.11 -1.37; Rh 6.26 3.41 -1.37; Rh 8.35 1.70 -1.37; Rh 2.43 9.36 -0.72; Rh 4.51 7.66 -0.72; Rh 2.43 0.84 -0.72; Rh 6.60 5.95 -0.72; Rh 8.69 4.25 -0.72; Rh 0.34 2.55 -0.72; Rh 4.83 1.66 0.00; Rh 6.92 -0.05 0.00; Rh 2.75 3.36 0.00; Rh 6.92 8.48 0.00; Rh -1.43 6.77 0.00; Rh 0.66 5.07 0.00"}, "layers": [{"copies": 1, "per_nm²": 0.9, "each_further_copy_eV": {"rev-vdW-DF2": -2.14, "r²SCAN+rVV10": -2.36, "optB88-vdW": -1.91, "RPBE": -1.82, "range": "0.54 eV, 26% of their mean size (0.45 eV without RPBE)", "signs": "agree"}, "in_rev-vdW-DF2": {"copies_by_their_bonds": {"B to 5 Rh": 1}, "bonds_to_the_slab_Å": {"B–Rh": "2.03 to 2.43"}, "mean_bader_charge_e": 0.22, "work_function_eV": 5.2, "largest_move_of_a_slab_atom_Å": 0.13, "the_last_copy's_wavenumbers_cm-1": "285 557 567", "structure_Å": "B 0.50 7.00 -0.21"}}, {"copies": 4, "per_nm²": 3.7, "mean_of_all_copies_eV": {"rev-vdW-DF2": -2.02, "r²SCAN+rVV10": -2.17, "optB88-vdW": -1.81, "RPBE": -1.75}, "in_rev-vdW-DF2": {"copies_by_their_bonds": {"B to 5 Rh": 3, "B to 6 Rh": 1}, "bonds_to_the_slab_Å": {"B–Rh": "1.96 to 2.66"}, "to_the_nearest_other_copy_Å": "3.43 to 4.64", "copies_under_a_slab_atom": 1, "mean_bader_charge_e": 0.22, "work_function_eV": 5.25, "largest_move_of_a_slab_atom_Å": 1.21, "the_last_copy_is_bonded": "B to 6 Rh", "the_last_copy's_wavenumbers_cm-1": "303 406 650", "structure_Å": "B 9.05 0.45 0.12; B 0.51 6.99 -0.16; B 4.59 3.54 -0.28; B 1.08 2.48 -1.12"}}, {"copies": 6, "per_nm²": 5.6, "mean_of_all_copies_eV": {"rev-vdW-DF2": -1.93, "r²SCAN+rVV10": -2.08, "optB88-vdW": -1.72, "RPBE": -1.65}, "in_rev-vdW-DF2": {"copies_by_their_bonds": {"B to 5 Rh": 5, "B to 6 Rh": 1}, "bonds_to_the_slab_Å": {"B–Rh": "1.97 to 2.56"}, "to_the_nearest_other_copy_Å": "2.65 to 3.12", "copies_under_a_slab_atom": 1, "mean_bader_charge_e": 0.26, "work_function_eV": 5.23, "largest_move_of_a_slab_atom_Å": 1.24, "the_last_copy_is_bonded": "B to 5 Rh", "the_last_copy's_wavenumbers_cm-1": "289 556 641", "structure_Å": "B 9.00 9.04 0.18; B 6.66 1.75 -0.30; B 3.23 0.71 -1.05; B 0.38 6.84 -0.38; B 2.40 5.13 -0.33; B 4.55 3.43 -0.30"}}, {"copies": 10, "per_nm²": 9.4, "mean_of_all_copies_eV": {"rev-vdW-DF2": -1.93, "r²SCAN+rVV10": -2.03, "optB88-vdW": -1.73, "RPBE": -1.69}, "in_rev-vdW-DF2": {"copies_by_their_bonds": {"B to 5 Rh": 6, "B to 6 Rh": 3, "B to 7 Rh": 1}, "bonds_to_the_slab_Å": {"B–Rh": "2.00 to 2.66"}, "to_the_nearest_other_copy_Å": "2.12 to 2.80", "contacts_of_bonding_length_between_copies": {"B–B": 1}, "copies_under_a_slab_atom": 5, "mean_bader_charge_e": 0.28, "work_function_eV": 5.17, "largest_move_of_a_slab_atom_Å": 1.37, "the_last_copy_is_bonded": "B to 5 Rh", "the_last_copy's_wavenumbers_cm-1": "329 462 547", "structure_Å": "B 0.36 6.75 -0.36; B 4.82 3.96 0.14; B 1.22 2.55 -1.09; B -0.67 3.49 -0.88; B 5.78 7.16 -1.00; B 4.26 9.00 -1.11; B 7.75 5.26 -0.93; B 8.72 8.48 -0.35; B 6.93 2.22 0.20; B 9.03 0.38 0.11"}}, {"copies": 11, "per_nm²": 10.3, "mean_of_all_copies_eV": {"rev-vdW-DF2": -1.92, "r²SCAN+rVV10": -2.02, "optB88-vdW": -1.71, "RPBE": -1.67}, "in_rev-vdW-DF2": {"copies_by_their_bonds": {"B to 5 Rh": 11}, "bonds_to_the_slab_Å": {"B–Rh": "2.02 to 2.34"}, "to_the_nearest_other_copy_Å": "2.18 to 2.77", "copies_under_a_slab_atom": 5, "mean_bader_charge_e": 0.27, "work_function_eV": 5.19, "largest_move_of_a_slab_atom_Å": 1.33, "the_last_copy's_wavenumbers_cm-1": "368 459 589", "structure_Å": "B 7.76 5.24 -0.93; B 0.28 6.80 -0.38; B -0.55 3.52 -0.92; B 5.65 6.99 -0.92; B 6.99 2.21 0.21; B -1.75 8.45 -0.38; B 4.94 3.88 0.21; B 2.69 5.49 0.06; B 1.40 2.54 -1.05; B 9.02 0.33 0.07; B 4.30 8.70 -1.05"}}, {"copies": 12, "per_nm²": 11.2, "mean_of_all_copies_eV": {"rev-vdW-DF2": -1.79, "r²SCAN+rVV10": -1.89, "optB88-vdW": -1.59, "RPBE": -1.52}, "in_rev-vdW-DF2": {"copies_by_their_bonds": {"B to 5 Rh": 9, "B to 3 Rh": 2, "B to 6 Rh": 1}, "bonds_to_the_slab_Å": {"B–Rh": "1.95 to 2.58"}, "to_the_nearest_other_copy_Å": "1.67 to 2.76", "contacts_of_bonding_length_between_copies": {"B–B": 1}, "copies_under_a_slab_atom": 4, "mean_bader_charge_e": 0.24, "work_function_eV": 5.24, "largest_move_of_a_slab_atom_Å": 1.36, "the_last_copy_is_bonded": "B to 3 Rh", "the_last_copy's_wavenumbers_cm-1": "337 534 681", "structure_Å": "B 9.15 0.45 0.18; B 6.33 6.91 -1.07; B 1.52 2.48 -1.06; B 7.74 5.20 -0.90; B -0.59 3.50 -0.92; B 2.43 5.20 -0.28; B 7.04 2.19 0.19; B 4.88 3.91 0.17; B -1.63 8.53 -0.29; B 0.32 6.75 -0.39; B 1.58 10.51 1.00; B 3.19 10.10 1.18"}}, {"copies": 18, "per_nm²": 16.9, "mean_of_all_copies_eV": {"rev-vdW-DF2": -1.64, "r²SCAN+rVV10": -1.71, "optB88-vdW": -1.44, "RPBE": -1.39}, "in_rev-vdW-DF2": {"copies_by_their_bonds": {"B to 5 Rh": 7, "B to 4 Rh": 5, "B to 6 Rh": 4, "B to 3 Rh": 1, "B to 2 Rh": 1}, "bonds_to_the_slab_Å": {"B–Rh": "1.96 to 2.64"}, "to_the_nearest_other_copy_Å": "1.68 to 2.88", "contacts_of_bonding_length_between_copies": {"B–B": 11}, "copies_under_a_slab_atom": 8, "mean_bader_charge_e": 0.15, "work_function_eV": 5.26, "largest_move_of_a_slab_atom_Å": 1.59, "the_last_copy_is_bonded": "B to 6 Rh", "the_last_copy's_wavenumbers_cm-1": "383 439 612", "structure_Å": "B -1.71 8.87 -0.25; B 9.06 0.80 0.36; B 8.41 2.27 1.03; B 1.57 2.44 -1.14; B 2.31 1.90 1.36; B 9.47 3.59 1.58; B 6.40 7.20 1.19; B 0.24 3.86 -0.94; B 5.81 6.61 -0.93; B 0.28 6.88 -0.29; B 4.60 8.98 -0.68; B 7.80 3.75 1.63; B 6.51 2.86 0.98; B 7.63 5.91 -1.07; B 8.79 5.14 1.52; B 2.85 5.71 0.25; B 4.89 3.66 0.29; B 4.60 1.21 -0.63"}}, {"copies": 22, "per_nm²": 20.6, "mean_of_all_copies_eV": {"rev-vdW-DF2": -1.55, "r²SCAN+rVV10": -1.6, "optB88-vdW": -1.38, "RPBE": -1.3}, "in_rev-vdW-DF2": {"copies_by_their_bonds": {"B to 5 Rh": 7, "B to 3 Rh": 6, "B to 2 Rh": 4, "B to 6 Rh": 3, "B to 7 Rh": 1, "B to 8 Rh": 1}, "bonds_to_the_slab_Å": {"B–Rh": "1.99 to 2.66"}, "to_the_nearest_other_copy_Å": "1.62 to 2.78", "contacts_of_bonding_length_between_copies": {"B–B": 10}, "copies_under_a_slab_atom": 6, "mean_bader_charge_e": 0.13, "work_function_eV": 5.69, "largest_move_of_a_slab_atom_Å": 1.62, "the_last_copy_is_bonded": "B to 3 Rh", "the_last_copy's_wavenumbers_cm-1": "367 460 776", "structure_Å": "B -1.63 8.73 -0.20; B 2.63 5.29 -0.17; B 3.26 10.26 1.61; B -1.11 4.91 2.16; B 8.16 5.61 -1.07; B 8.01 5.85 2.13; B -0.29 3.79 -1.02; B 3.75 0.65 1.55; B 0.13 3.89 2.21; B 6.72 6.82 2.00; B 2.29 9.20 -1.27; B 4.74 1.58 -0.60; B 2.56 1.77 1.79; B 1.70 2.33 -1.12; B 6.17 7.55 -1.21; B 4.98 4.23 0.30; B 5.40 7.74 1.75; B 1.39 2.88 2.05; B 9.18 0.60 0.16; B 7.30 2.37 0.35; B 0.60 7.08 0.09; B 6.22 -1.47 1.48"}}, {"copies": 24, "per_nm²": 22.5, "mean_of_all_copies_eV": {"rev-vdW-DF2": -1.53, "r²SCAN+rVV10": -1.58, "optB88-vdW": -1.36, "RPBE": -1.28}, "in_rev-vdW-DF2": {"copies_by_their_bonds": {"B to 5 Rh": 6, "B to 3 Rh": 6, "B to 2 Rh": 4, "B to 7 Rh": 3, "B to 6 Rh": 3, "B to 4 Rh": 2}, "bonds_to_the_slab_Å": {"B–Rh": "2.01 to 2.66"}, "to_the_nearest_other_copy_Å": "1.62 to 2.99", "contacts_of_bonding_length_between_copies": {"B–B": 14}, "copies_under_a_slab_atom": 6, "mean_bader_charge_e": 0.1, "work_function_eV": 5.85, "largest_move_of_a_slab_atom_Å": 1.33, "the_last_copy_is_bonded": "B to 3 Rh", "the_last_copy's_wavenumbers_cm-1": "230 442 847", "structure_Å": "B -1.23 8.87 0.25; B 2.51 5.18 -0.29; B 2.68 10.14 1.81; B -1.34 5.16 2.19; B 7.87 5.57 -1.00; B 7.83 6.17 2.23; B -0.46 3.70 -1.01; B 3.62 1.04 2.13; B 0.15 0.08 0.80; B -0.18 4.03 2.18; B 6.56 7.16 2.13; B 4.13 9.32 -1.27; B 3.76 0.79 -1.09; B 2.39 2.09 2.23; B 1.80 2.00 -1.00; B 6.29 7.25 -1.09; B 4.76 3.97 0.25; B 5.22 8.07 1.81; B 1.15 3.12 2.19; B 9.03 0.59 0.27; B 6.31 3.57 0.80; B 7.12 2.15 0.27; B 0.40 6.90 -0.29; B 5.93 -1.27 1.71"}}, {"copies": 25, "per_nm²": 23.4, "mean_of_all_copies_eV": {"rev-vdW-DF2": -1.51, "r²SCAN+rVV10": -1.56, "optB88-vdW": -1.33, "RPBE": -1.26}, "in_rev-vdW-DF2": {"copies_by_their_bonds": {"B to 2 Rh": 6, "B to 3 Rh": 6, "B to 6 Rh": 5, "B to 5 Rh": 5, "B to 4 Rh": 2, "B to 7 Rh": 1}, "bonds_to_the_slab_Å": {"B–Rh": "2.02 to 2.64"}, "to_the_nearest_other_copy_Å": "1.63 to 2.43", "contacts_of_bonding_length_between_copies": {"B–B": 21}, "copies_under_a_slab_atom": 6, "mean_bader_charge_e": 0.09, "work_function_eV": 5.64, "largest_move_of_a_slab_atom_Å": 1.36, "the_last_copy_is_bonded": "B to 5 Rh", "the_last_copy's_wavenumbers_cm-1": "306 442 726", "structure_Å": "B 0.67 7.32 0.28; B 1.69 2.31 -1.00; B 0.77 3.47 2.20; B -0.30 3.89 -1.04; B 5.78 7.80 -1.01; B 4.26 8.94 -1.13; B -0.53 4.47 2.18; B 2.01 2.41 2.22; B 6.29 3.65 1.01; B 8.59 5.44 2.13; B 5.91 6.86 1.43; B 4.07 -0.03 1.50; B 6.74 5.13 1.63; B 2.31 0.53 -1.49; B 3.36 1.52 1.95; B 8.39 5.56 -1.16; B 7.47 6.64 1.94; B -1.31 8.90 0.27; B 7.13 2.25 0.32; B 10.51 0.14 0.90; B 4.74 3.79 0.01; B 2.88 5.55 0.30; B 2.14 6.91 1.02; B 2.31 8.55 1.37; B 6.90 10.87 0.36"}}], "denser_layers": "The search stopped at our limit of 24 copies a nm². The last rows may lie past any real saturation.", "unevenness": "In rev-vdW-DF2 these counts lie above patches of a thinner and a denser layer: 6 (0.22 eV a cell), 12 (0.85 eV a cell). Either the copies gather into islands, or the denser layer rebuilds the face, or the cell or the search missed a lower arrangement.", "doubts": ["Some of these results are doubtful; see the notes after them."], "notes_on_the_results": {"doubts": ["With 4, 6, 10, 11, 12, 18, 22, 24, 25 in the cell, atoms of the slab move by up to 1.6 Å, which the listed structures don't show. So those energies include a lifting of atoms or a rebuilding of the face, which wasn't searched for itself. They can lie several eV a cell above the lowest, so no further copy's energy is listed between such a row and the next."]}, "run_times": ["a search for a fragment's layers with the learned potential PET-MAD (97 atoms): 4,499 s on 16 vCPUs (AMD EPYC).", "anneals by molecular dynamics, and relaxations with a learned potential, and not DFT, 10 runs (73 to 97 atoms): 53 to 98 s each on one shared H100.", "relaxations with a learned potential, and not DFT, 10 runs (73 to 97 atoms): 1 to 2 s each on one shared H100.", "rev-vdW-DF2 relaxation of a slab in our DFT code, 40 runs (72 to 97 atoms): 34 to 285 s each on 16 vCPUs (AMD EPYC, Intel Xeon).", "rev-vdW-DF2 single point on a slab in our DFT code, with a search for lower electronic states, 12 runs (72 to 97 atoms): 25 to 611 s each on 16 vCPUs (AMD EPYC, Intel Xeon).", "r²SCAN+rVV10 single point on a slab in our DFT code, with a search for lower electronic states, 11 runs (72 to 97 atoms): 122 to 398 s each on 16 vCPUs (AMD EPYC).", "optB88-vdW single point on a slab in our DFT code, with a search for lower electronic states, 11 runs (72 to 97 atoms): 38 to 94 s each on 16 vCPUs (AMD EPYC).", "RPBE single point on a slab in our DFT code, with a search for lower electronic states, 11 runs (72 to 97 atoms): 29 to 84 s each on 16 vCPUs (AMD EPYC).", "rev-vdW-DF2 force constants of an adsorbate by finite differences in our DFT code, 10 runs (73 to 97 atoms): 108 to 221 s each on 16 vCPUs (AMD EPYC)."]}